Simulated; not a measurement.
{"conductor": "CoSi2 (fluorite)", "boundary": "Σ11 (113)[1-10] symmetric tilt boundary", "disorientation_deg": 50.5, "guest": "B as an interstitial", "series": ["The resistance that guests add to the Σ11 (113)[1-10] symmetric tilt boundary of CoSi2 (fluorite)", "The resistance that B adds to conductors' grain boundaries"], "method": "Landauer transmission at zero bias between two semi-infinite perfect crystals, from plane-wave PAW DFT in our DFT code, in r²SCAN, PBEsol and LAK (the meta-GGA of Lebeda, Aschebrock and Kümmel), all on one structure. The junction's potential comes from a slab of 363 atoms, with about 15 Å or more of each crystal, k-points that span 38 Å or more, a Gaussian smearing of 0.1 eV and no search for lower electronic states. Each crystal's potential comes from a bulk run of its own. The plane waves fade out smoothly around 510 eV in r²SCAN, 390 eV in PBEsol and 570 eV in LAK. The conductance per area, G, is averaged over the electrons' energies at 300 K, with the atoms at rest, and is summed over 240 inequivalent k-points in r²SCAN, which the program refined. With G₁ and G₂ the perfect crystals' ballistic conductances, the specific resistance is 1/G − (1/G₁ + 1/G₂)/2, a formula that takes the arriving electrons' directions to be randomised. 1 fΩ m² is 10⁻¹⁵ Ω m². Those sizes and methods are of the cell with 1.07 guests per nm². The clean boundary has the same cutoffs, in its own repeat.", "structure_found_by": "The clean boundary is flat, ordered and at 0 K. 2,272 trials on interatomic potentials, ranked by the learned potential PET-MAD, proposed its forms, at the crystal's own composition. r²SCAN relaxed the best in a periodic bicrystal, whose boundaries are about 12 Å apart, and this is the lowest that ended soundly, or the simplest that ties with it. It was then set between two perfect crystals at r²SCAN's lattice, which were held at the offset of that bicrystal's grains, and r²SCAN relaxed the 18 Å between them again, in a slab with about 7 Å or more of each. At 1.07 guests per nm², a learned potential proposed the guest's sites, r²SCAN relaxed 9 of them, and the lowest sound one was taken. Every cell was relaxed as a bicrystal with guests at one of its two boundaries, whose grains could part and slide, and then between perfect crystals as the clean one was. The guests are an ordered array, and not a random one. The dilute guest had no moment over 0.1 μB, so no cell has spin.", "tests": "On 15 ordered grain boundaries in 11 conductors, 25 Å of each crystal in the slab changed the resistance by at most 0.5%. Relaxing a region about 10 Å thicker around each of those boundaries changed its resistance by at most 2%. As a second code, SIESTA with TBtrans repeated 200 of our smaller ordered boundaries in PBEsol, on the same structures and by the same formula. Of those, 95 had a guest, and 183 were drawn at random. It gave no result on 2 more. Our DFT code's whole resistance differed from SIESTA's by a median 1.3%, and by at most 20%. In seven null tests, in which the guest was the host's own atom in a shaken supercell, the resistance came within 1.5% of the clean boundary's, and our margin for a real change is twice that. Without the refined run, what the guests add in the main method moved by a median 0.2% of the clean boundary's resistance, and by at most 3%, in 51 cells of 19 cases. A null test at copper's coherent twin was then 3.6% off, so without that run the margin is 7% at a boundary that reflects under a tenth.", "lab_check": "We found no usable measurement of what a known amount of an impurity adds to a boundary's resistance. On elemental metals' clean boundaries this method missed its lab check, as in earlier studies, since real polycrystals resisted up to several times as much.", "the_dilute_site": {"about": "In r²SCAN, PBEsol and RPBE, on r²SCAN's structures, scaled to each method's lattice, at a fixed length and at 0 K. A negative energy favours the boundary over the guest's lowest such site in the bulk. In 20 tests, twice the area moved such an energy by about 0.04 eV on average (3 to 6% of the mean size), and by 0.2 eV at most. The lab check above isn't of these energies.", "sort": "an added atom", "distance_from_the_boundary's_plane_A": 0.02, "segregation_energy_eV": {"PBEsol": 0.0}}, "by_coverage": [{"guests_per_nm2": 1.07, "guests'_spacing_along_their_rows_and_between_those_A": [8.4, 11.1], "doubts": ["Some of these results are doubtful; see the notes after them."], "results": {"r²SCAN": {"specific_resistance_fOhm_m2": 2.42, "conductance_per_fOhm_m2": 0.2727, "perfect_crystal's_ballistic_conductance_per_fOhm_m2": 0.802, "percent_of_channels_reflected": 66.0, "program's_estimate_of_the_k_sum's_error_in_the_conductance_percent": 0.5}, "PBEsol": {"specific_resistance_fOhm_m2": 2.28, "conductance_per_fOhm_m2": 0.2848, "perfect_crystal's_ballistic_conductance_per_fOhm_m2": 0.811, "percent_of_channels_reflected": 64.9, "program's_estimate_of_the_k_sum's_error_in_the_conductance_percent": 0.5}, "LAK": {"specific_resistance_fOhm_m2": 2.55, "conductance_per_fOhm_m2": 0.2624, "perfect_crystal's_ballistic_conductance_per_fOhm_m2": 0.794, "percent_of_channels_reflected": 67.0, "program's_estimate_of_the_k_sum's_error_in_the_conductance_percent": 0.6}}, "clean_boundary's_specific_resistance_fOhm_m2": {"r²SCAN": 1.99, "PBEsol": 1.87, "LAK": 2.06}, "added_resistance_fOhm_m2": {"r²SCAN": 0.43, "PBEsol": 0.41, "LAK": 0.49}, "added_as_percent_of_the_clean": {"r²SCAN": 22, "PBEsol": 22, "LAK": 24}, "agreement": "All 3 methods with a value have it raise the resistance, by 22% to 24%.", "in_r²SCAN": {"guest's_neighbours_within_1.25_times_its_shortest_bonds_A": {"Co": [2.03, 2.04], "Si": [2.09, 2.14, 2.15, 2.18]}, "widening_over_the_clean_boundary_A": 0.06, "grains'_slide_from_the_start_A": 0.07, "largest_change_in_a_distance_under_3.5_A_from_the_start_A": 0.04, "guest's_Bader_charge_e": "left out, as the program doubted its basins"}, "notes_on_the_results": {"doubts": ["In r²SCAN and PBEsol and LAK this cell or the clean one lacks the second, refined self-consistent run, so their difference is less sure."]}}], "the_boundary": {"about": "In r²SCAN, for the clean boundary in the periodic bicrystal. A bond joins unlike atoms within 2.88 Å. An atom is disturbed if its neighbours lie, as a root mean square, over a tenth of the shortest bond from their places in either grain.", "lattice_constants_A": [5.316, 5.316, 5.316], "energy_J_m2": 1.024, "excess_volume_A3_per_A2": 0.06, "repeat's_area_A2": 46.9, "the_boundary's_plane_is": "no mirror or glide plane", "disturbed_atoms_per_nm2": 44.8, "net_bonds_missing_per_nm2": -2.1, "shortest_distances_A": {"bicrystal": {"Co–Co": 2.54, "Co–Si": 2.19, "Si–Si": 2.24}, "bulk": {"Co–Co": 3.76, "Co–Si": 2.3, "Si–Si": 2.66}}}, "structure_at_1.07_guests_per_nm2": {"guest's_place_among_the_atoms_between_counted_from_0": 71, "repeat_in_the_plane_A": [[9.3966, 6.233, 0.0], [-5.638, 6.233, 0.0]], "lower_crystal": {"fills_the_heights_below_A": 2.793, "vectors_A": [[-3.7587, 0.0, 0.0], [1.8793, -6.233, 0.0], [1.8793, -2.8332, 1.6027]], "atoms_A": [["Co", 3.759, 6.873, 0.389], ["Si", 3.759, 8.006, 2.393], ["Si", 3.759, 10.272, 6.399]]}, "atoms_between_A": [["Si", 5.64, 9.706, 3.199], ["Si", 1.88, 9.71, 3.201], ["Si", 3.76, 3.471, 3.197], ["Si", 0.001, 3.47, 3.197], ["Co", 1.877, 7.439, 3.585], ["Co", -1.877, 7.435, 3.588], ["Co", 0.001, 1.201, 3.59], ["Co", 5.64, 7.435, 3.586], ["Si", 5.641, 5.169, 4.0], ["Si", 1.879, 5.172, 3.999], ["Si", -1.88, 5.17, 4.002], ["Si", 3.757, 11.404, 4.001], ["Si", 7.519, 6.869, 4.783], ["Si", 3.758, 6.855, 4.762], ["Si", 0.001, 6.869, 4.787], ["Si", -3.756, 6.865, 4.779], ["Co", 3.761, 4.601, 5.209], ["Co", 0.001, 4.605, 5.21], ["Co", -3.759, 4.605, 5.215], ["Co", 1.877, 10.843, 5.223], ["Si", 1.872, 8.572, 5.58], ["Si", -1.878, 8.568, 5.589], ["Si", -0.001, 2.337, 5.587], ["Si", 5.648, 8.568, 5.582], ["Si", 3.759, 10.282, 6.415], ["Si", 1.881, 4.043, 6.419], ["Si", -1.875, 4.047, 6.421], ["Si", 5.635, 4.055, 6.431], ["Co", 3.762, 7.979, 6.745], ["Co", 1.88, 1.752, 6.777], ["Co", 7.521, 7.989, 6.787], ["Co", -0.002, 7.998, 6.791], ["Si", 3.753, 5.724, 7.207], ["Si", 0.0, 5.73, 7.207], ["Si", -3.76, 5.726, 7.217], ["Si", 7.522, 5.726, 7.232], ["Si", 1.883, 7.44, 7.952], ["Si", 5.635, 7.421, 7.963], ["Si", 0.006, 1.181, 7.967], ["Si", -1.879, 7.433, 7.987], ["Co", 1.875, 5.186, 8.475], ["Co", -1.866, 5.175, 8.485], ["Co", 3.765, 11.393, 8.496], ["Co", 5.624, 5.183, 8.501], ["Si", 3.768, 9.091, 8.678], ["Si", 1.871, 2.904, 8.734], ["Si", -1.878, 2.891, 8.746], ["Si", -0.002, 9.136, 8.75], ["Si", 3.763, 4.575, 9.634], ["Si", -0.013, 4.564, 9.639], ["Si", -3.68, 4.597, 9.646], ["Si", 1.812, 10.86, 9.67], ["Co", 0.008, 2.304, 10.004], ["Co", 1.914, 8.579, 10.007], ["Co", 5.606, 8.524, 10.007], ["Co", -1.893, 8.576, 10.007], ["Si", 1.845, 6.268, 10.426], ["Si", -0.001, 0.043, 10.503], ["Si", -1.862, 6.226, 10.524], ["Si", 5.619, 6.154, 10.606], ["Co", 3.786, 10.245, 10.78], ["Si", 1.89, 1.592, 10.918], ["Si", 7.504, 7.869, 10.914], ["Si", 3.752, 7.824, 10.964], ["Si", 0.0, 7.976, 10.963], ["Co", -0.03, 5.75, 11.949], ["Si", 0.269, 3.4, 12.046], ["Co", 7.58, 5.643, 12.044], ["Si", 3.336, 3.403, 12.066], ["Co", -3.768, 5.693, 12.069], ["Si", 5.658, 9.53, 12.07], ["B", 1.82, 4.928, 12.09], ["Co", 3.68, 5.762, 12.102], ["Si", 1.975, 9.532, 12.128], ["Si", 7.541, 7.79, 13.162], ["Si", -0.001, 7.903, 13.195], ["Si", 1.849, 1.596, 13.205], ["Si", 3.782, 7.862, 13.24], ["Co", -1.841, 4.026, 13.338], ["Si", 5.655, 6.137, 13.524], ["Si", -1.859, 6.272, 13.585], ["Si", 3.759, 12.405, 13.593], ["Si", 1.845, 6.227, 13.729], ["Co", -1.91, 8.537, 14.124], ["Co", 5.691, 8.515, 14.123], ["Co", -0.02, 2.315, 14.129], ["Co", 1.899, 8.507, 14.168], ["Si", 1.876, 10.797, 14.414], ["Si", -3.803, 4.572, 14.491], ["Si", 3.777, 4.543, 14.504], ["Si", 0.033, 4.512, 14.668], ["Si", -0.003, 9.107, 15.391], ["Si", 3.78, 9.102, 15.406], ["Si", 1.882, 2.86, 15.411], ["Si", -1.882, 2.829, 15.45], ["Co", 5.651, 5.154, 15.609], ["Co", 3.746, 11.381, 15.624], ["Co", -1.888, 5.147, 15.657], ["Co", 1.896, 5.148, 15.688], ["Si", -0.003, 1.162, 16.157], ["Si", -1.877, 7.401, 16.163], ["Si", 5.65, 7.394, 16.167], ["Si", 1.886, 7.407, 16.21], ["Si", 7.516, 5.698, 16.906], ["Si", -3.764, 5.698, 16.92], ["Si", 3.782, 5.7, 16.929], ["Si", -0.008, 5.713, 16.957], ["Co", -0.006, 7.972, 17.361], ["Co", 1.878, 1.722, 17.358], ["Co", 3.776, 7.966, 17.364], ["Co", 7.525, 7.952, 17.387], ["Si", 5.644, 4.028, 17.701], ["Si", 3.758, 10.26, 17.706], ["Si", -1.878, 4.02, 17.731], ["Si", 1.889, 4.014, 17.736], ["Si", 1.886, 8.543, 18.555], ["Si", 5.645, 8.542, 18.562], ["Si", 0.007, 2.308, 18.561], ["Si", -1.884, 8.543, 18.556], ["Co", -3.759, 4.579, 18.922], ["Co", 0.001, 4.578, 18.937], ["Co", 3.771, 4.578, 18.929], ["Co", 1.882, 10.813, 18.917], ["Si", 7.522, 6.832, 19.374], ["Si", -3.755, 6.84, 19.362], ["Si", 0.006, 6.844, 19.365], ["Si", 3.766, 6.84, 19.361], ["Si", 5.645, 5.145, 20.142], ["Si", 3.761, 11.376, 20.139], ["Si", -1.881, 5.145, 20.143], ["Si", 1.886, 5.146, 20.141], ["Co", 0.005, 1.174, 20.558], ["Co", -1.875, 7.409, 20.553], ["Co", 1.886, 7.413, 20.555], ["Co", 5.643, 7.41, 20.558], ["Si", 5.643, 9.681, 20.943], ["Si", 0.006, 3.444, 20.947], ["Si", 3.764, 3.446, 20.945], ["Si", 1.885, 9.684, 20.94]], "upper_crystal": {"fills_the_heights_above_A": 21.349, "vectors_A": [[3.7587, 0.0, 0.0], [-1.8793, 6.233, 0.0], [-1.8793, 2.8332, 1.6027]], "atoms_A": [["Co", 7.522, 5.714, 12.534], ["Si", 7.522, 4.581, 14.538], ["Si", 7.522, 2.314, 18.544]]}}, "notes_on_the_results": {"doubts": ["In r²SCAN the guest hardly binds to this boundary, if at all, so it wouldn't gather there. Its site lies 0.0 Å from the plane."]}, "run_times": ["r²SCAN relaxation between two leads, in our DFT code (121 atoms): 16 s on one H200.", "r²SCAN relaxation of a bicrystal and its third vector, in our DFT code (181 atoms): 179 s on 32 vCPUs (Intel Xeon).", "r²SCAN relaxation of a bicrystal and its third vector, in our DFT code (180 atoms): 14 s on one H200.", "r²SCAN relaxation between two leads, in our DFT code (243 atoms): 543 s on 32 vCPUs (Intel Xeon 6975P-C).", "r²SCAN transmission in our DFT code (363 atoms): 368 s on one H100.", "PBEsol transmission in our DFT code (363 atoms): 280 s on one H100.", "LAK transmission in our DFT code (363 atoms): 406 s on one H100.", "r²SCAN transmission in our DFT code (181 atoms): 1,387 s on 32 vCPUs (AMD EPYC).", "PBEsol transmission in our DFT code (181 atoms): 5,811 s on 32 vCPUs (Intel Xeon).", "LAK transmission in our DFT code (181 atoms): 3,809 s on 32 vCPUs (AMD EPYC)."]}